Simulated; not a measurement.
{"formula": "Cs3GdSb2O6", "space_group": "P-3m1", "property": "lattice thermal conductivity", "of": {"temperature_K": 600}, "method": {"name": "the phonons' Boltzmann equation with three-phonon, four-phonon and isotope scattering but none by spins, and wave-like tunnelling between branches, on forces from r²SCAN", "program": "The DFT code, phono3py 4.13 and FourPhonon 1.3, with our own scripts for the force constants", "known_error": "In our test of r²SCAN near 300 K on 7 crystals with such strongly damped phonons, it was typically a factor of 1.4 from the measured value, and mostly too low. None of those was a metal or a magnet, or held hydrogen."}, "notes": ["The crystal is taken as perfectly ordered, and any mixing of its elements on one kind of site, as in a solid solution, would usually lower the conductivity, and greatly if their masses differ widely.", "The conductivity is a mean over directions, for the perfect lattice as it is at 0 K, whether or not that survives to this temperature.", "The force constants were fitted to the forces in 90 randomly displaced supercells, with Born charges found by perturbation theory with PBEsol, on the crystal as relaxed in that.", "The forces are those of the ferromagnetic state that was calculated, at 0 K. Heat that the spins carry is left out, and so is their scattering of phonons. That scattering would lower the lattice's part, above all where the spins are disordered. In our test at 300 K, MnF₂, MnO and MnTe, and NiO and Fe₂O₃ with a U, came out at 0.7 to 1.4 times their measured conductivities, but Cr₂O₃ at 3.4 times.", "The strongest bonds set the cubic forces' share, which says little of a loosely held atom.", "The carriers' medians are weighted by the heat that each mode carries, and that of the free path needn't be the product of the other two. These medians follow whichever modes still carry the heat, so more scattering can raise them.", "The carriers' speed along a direction is only its part that way, and the figures that name no direction are of the mean.", "Branches are counted from the lowest at each wavevector.", "The phonons' mesh has 847 wavevectors, and a listed mode's share of the heat is that of all its equivalent wavevectors together. The modes nearest Γ also stand for the longer waves that the mesh misses, so their shares, and those of the lowest frequencies, depend on the mesh. The four-phonon rates are sampled at random, so the lifetime and share of a mode that is scattered mostly that way can be far off.", "Tunnelling between branches is in the conductivity, and is left out of the shares of the heat and of the medians.", "An element's sites are numbered in the order in which the structure lists them.", "The heat capacity and the diffusivity too are the vibrations' alone.", "Wavevectors q are in the reciprocal axes of the conventional cell.", "The values leave out spin–orbit coupling.", "The remaining notes are on the crystal's structure and ground state.", "The gap in r²SCAN is typically 20 to 30% too narrow, by our tests.", "r²SCAN can choose the wrong magnetic order, or give one to a crystal that really has none."], "caution": "Some of these results are doubtful; see the notes after them.", "values": {"conductivity_W_per_m_K": 1.1, "conductivity_by_axis_W_per_m_K": {"a": 1.4, "b": 1.4, "c": 0.57}, "isotopically_pure_conductivity_W_per_m_K": 1.1, "conductivity_in_100_nm_grains_W_per_m_K": 0.94, "conductivity_by_axis_within_one_100_nm_grain_W_per_m_K": {"a": 1.2, "b": 1.2, "c": 0.5}, "frequency_below_which_heat_is_carried_in_100_nm_grains_cm-1": {"50%": 39, "90%": 188}, "percent_of_heat_by_the_lowest_three_branches_in_100_nm_grains": 71, "lattice_thermal_diffusivity_mm2_per_s": 0.64, "isochoric_heat_capacity_MJ_per_m3_K": 1.76, "heat_carriers": {"median_free_path_nm": 15, "median_speed_km_per_s": 2.1, "median_lifetime_ps": 7.8, "percent_of_heat_capacity_that_carries_half_the_heat": 0.81}, "heat_carriers_along_the_best_direction": {"median_speed_km_per_s": 1.7, "median_lifetime_ps": 7.7, "percent_of_heat_capacity_that_carries_half_the_heat": 0.47}, "heat_carriers_along_the_worst_direction": {"median_speed_km_per_s": 1.3, "median_lifetime_ps": 8.1, "percent_of_heat_capacity_that_carries_half_the_heat": 0.49}, "frequency_below_which_heat_is_carried_cm-1": {"50%": 34, "90%": 139}, "percent_of_heat_by_frequency_cm-1": {"0 to 50": 74, "50 to 100": 15, "100 to 150": 1, "150 to 200": 3, "200 to 250": 1, "250 to 300": 1, "300 to 350": 2, "over 350": 4}, "percent_of_heat_by_branch": {"1": 23, "2": 26, "3": 28, "4": 3, "5": 2, "6": 1, "7 to 36": 17}, "modes_that_carry_the_most_heat": [{"branch": 3, "at": "q = (1/11, 0, 0)", "equivalent_wavevectors": 6, "frequency_cm-1": 25, "speed_km_per_s": 4.3, "lifetime_ps": 22, "percent_of_heat": 8.0}, {"branch": 3, "at": "q = (1/11, 0, 1/7)", "equivalent_wavevectors": 6, "frequency_cm-1": 28, "speed_km_per_s": 3.9, "lifetime_ps": 16, "percent_of_heat": 4.3}, {"branch": 2, "at": "q = (1/11, 0, 0)", "equivalent_wavevectors": 6, "frequency_cm-1": 15, "speed_km_per_s": 2.6, "lifetime_ps": 30, "percent_of_heat": 4.1}, {"branch": 3, "at": "q = (0, 1/11, 1/7)", "equivalent_wavevectors": 6, "frequency_cm-1": 27, "speed_km_per_s": 3.8, "lifetime_ps": 14, "percent_of_heat": 3.8}, {"branch": 2, "at": "q = (1/11, 1/11, 1/7)", "equivalent_wavevectors": 12, "frequency_cm-1": 27, "speed_km_per_s": 2.4, "lifetime_ps": 13, "percent_of_heat": 2.1}, {"branch": 3, "at": "q = (1/11, 1/11, 1/7)", "equivalent_wavevectors": 12, "frequency_cm-1": 42, "speed_km_per_s": 3.4, "lifetime_ps": 5.8, "percent_of_heat": 2.0}, {"branch": 1, "at": "q = (1/11, 0, 1/7)", "equivalent_wavevectors": 6, "frequency_cm-1": 17, "speed_km_per_s": 2.3, "lifetime_ps": 19, "percent_of_heat": 1.9}, {"branch": 3, "at": "q = (1/11, 1/11, 0)", "equivalent_wavevectors": 6, "frequency_cm-1": 41, "speed_km_per_s": 3.5, "lifetime_ps": 8.7, "percent_of_heat": 1.7}], "heat_capacity_weighted_anharmonic_linewidth_percent_of_frequency": 6.0, "that_linewidth_without_four_phonon_scattering_percent": 4.0, "cubic_forces_at_classical_thermal_displacements_percent_of_harmonic": 30, "four_phonon_percent_of_heat_carrying_phonons_scattering": 19, "tunnelling_percent_of_conductivity": 18}, "structure": {"cell": {"a": 6.294, "c": 7.9}, "sites": [["Cs", "1a", 0, 0, 0], ["Cs", "2d", "1/3", "2/3", 0.3267], ["Gd", "1b", 0, 0, 0.5], ["Sb", "2d", "1/3", "2/3", 0.7822], ["O", "6i", 0.1749, 0.8251, 0.6692]], "relaxed_in": "r²SCAN", "starting_structure": "a guess, made by putting other elements into another crystal's structure, and relaxing or resizing it with learned potentials"}, "ground_state": {"method": "r²SCAN", "program": "dft", "energy_above_hull_meV_per_atom": 0, "magnetic_order": "ferromagnetic", "kind_of_order_is_decided_in_this_method": false}, "notes_on_the_results": {"notes": ["The conductivity would be 23% higher without four-phonon scattering, and unchanged in the relaxation-time approximation.", "Our own correction for the longest sound waves, which phono3py's mesh samples poorly, gives 10% of the conductivity.", "The grains' walls are taken to scatter every phonon. The conductivity in grains includes 0.20 W/(m K) of tunnelling, which was calculated again with the walls' scattering added to the modes' widths. The values by axis within one grain include tunnelling.", "Tunnelling isn't calculated again for the mean values without four-phonon scattering and with one isotope of each element, but is held at 0.20 W/(m K).", "By the fitted force constants, the lowest optical mode at Γ is 56 cm⁻¹, moving the atoms mostly perpendicular to c, with 91% of its kinetic energy on Cs (84% on Cs1); and the lowest mode of the waves that double the cell, at A, is 23 cm⁻¹, moving the atoms mostly perpendicular to c, with 36% of its kinetic energy on Cs (36% on Cs2), 29% on Sb, 23% on Gd and 12% on O. Under 40 cm⁻¹ the fit can be off by tens of cm⁻¹, and can hide a weak instability. A mode can be low because its atoms are heavy, so these shares needn't show which atom is held most loosely.", "At 600 K its phonons are strongly damped. Heat then also shifts their frequencies, which is left out, and can change the value by a third or more.", "A separate calculation of its harmonic spectrum, by frozen waves, found no imaginary mode at its own wavevectors.", "The remaining notes are on the crystal's structure and ground state.", "The magnetic order is undecided, since the lowest states are too close to rank with confidence.", "The gap depends on the order: in r²SCAN and on the same k-points, another state, with opposed spins and no net moment, has a gap that is 0.10 eV wider."]}, "run_times": {"this_property": ["Drawing of randomly displaced supercells: 1 s on 4 vCPUs (AMD EPYC).", "r²SCAN single point, 82 runs (spin-polarised): from 9 s (48 atoms, 4 k-points) to 72 s (60 atoms, 2×2×2 k-mesh) on 16 vCPUs, summing to 34 min.", "r²SCAN single point, 12 runs (36 atoms, 4 k-points, spin-polarised): 69 to 80 s each on 4 vCPUs (Intel Xeon), summing to 14 min.", "PBEsol single point, 2 runs (12 atoms, spin-polarised): 14 s (36 k-points) and 29 s (144 k-points) on 4 vCPUs (Intel Xeon).", "PBEsol relaxation (12 atoms, 36 k-points, spin-polarised, 6 steps): 24 s on 4 vCPUs (Intel Xeon).", "PBEsol single point with band energies (12 atoms, 144 k-points, bands at 52 k-points, spin-polarised): 19 s on 16 vCPUs (Intel Xeon).", "PBEsol single point with band energies (12 atoms, 144 k-points, bands at 20 k-points, spin-polarised): 43 s on 4 vCPUs (Intel Xeon).", "PBEsol DFPT permittivity and Born charges with their ground state (12 atoms, 72 k-points, further k-points of its own for the field's response, spin-polarised): 29 s on 16 vCPUs (AMD EPYC).", "phono3py and FourPhonon, phonon Boltzmann transport with three-phonon scattering and randomly sampled four-phonon processes, after a fit of force constants to given forces (12 atoms, 847 three-phonon q-points): 4.5 min on 16 vCPUs (Intel Xeon).", "Together these used 12 vCPU-hours."]}}